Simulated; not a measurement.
{"formula": "GeTe", "space_group": "Pmmn", "property": "relaxed structure and formation energy", "method": {"name": "r²SCAN+rVV10", "program": "dft", "known_error": "On compounds with a large volume per atom in our tests, it missed measured formation enthalpies by 0.06 eV per atom and volumes by 1.7% on average. Its competing phases and elements may have used any of our builds. Put on one zero, their energies agreed within 0.13 meV per atom in nine of ten, but about one magnetic run in fifty ended in another state."}, "notes": ["A learned potential took the relaxation's first steps, and DFT finished it. No distortion of lower symmetry was looked for, except any that an order of spins or orbitals brings, so the crystal may be unstable against one.", "The values with spin–orbit coupling rest on a further run, with no atom moved. All the others leave it out.", "The hull is built from a list of measured and predicted phases of these elements, in the same method. Most of those were relaxed by a learned potential and then loosely by DFT, which in a few left the potential's cell as it was.", "The formation energy is relative to diamond Ge and trigonal Te."], "caution": "Some of these results are doubtful; see the notes after them.", "values": {"formation_energy_eV_per_atom": -0.023, "energy_above_hull_meV_per_atom": 46, "cohesive_energy_eV_per_atom": 3.3, "band_gap_eV": 0.23, "gap_is_direct": false, "least_direct_gap_eV": 0.25, "density_g_per_cm3": 6.22, "volume_Å3_per_atom": 26.71, "magnetic_order": "none", "formation_energy_with_spin_orbit_eV_per_atom": -0.015, "band_gap_with_spin_orbit_eV": 0.2, "least_direct_gap_with_spin_orbit_eV": 0.22, "dimensions_of_bonding": 3, "is_polar": false, "nearest_neighbours_Å": {"Ge–Te": 2.83}, "neighbours": {"Ge": "6 Te (2 at 2.83, 2 at 2.99 and 2 at 3.17 Å) [GeTe₆ octahedron, uneven bonds, angles 83 to 95°]", "Te": "6 Ge (2 at 2.83, 2 at 2.99 and 2 at 3.17 Å)"}, "shortest_distances_of_other_pairs_Å": {"Ge–Ge": 4.0}, "lowest_mixture_of_other_formulas": [{"formula": "Ge2Te3", "space_group": "P-31m", "share_of_atoms": 0.833, "formation_energy_eV_per_atom": -0.035, "structure_is_from": "Alexandria"}, {"formula": "Ge", "share_of_atoms": 0.167}], "energy_above_that_mixture_meV_per_atom": 7}, "measured": ["Measured on GeTe (R3m): cohesive energy 589 kJ/mol (heats of formation).", "Measured on GeTe (R3m): cohesive energy 589 kJ/mol, or 3.05 eV per atom (heats of formation).", "Measured on GeTe (R3m): density 6.2 g/cm³ (approximate).", "Measured on GeTe (R3m): density 6.19 g/cm³ (298 K).", "Measured on GeTe (R3m): density 6.17 g/cm³ (single crystal, 298 K).", "Measured on GeTe (R3m): formation enthalpy -7.8 kcal/mol (298 K).", "Measured on GeTe (R3m): optical gap 0.8 eV (crystalline, approximate absorption edge, probably Burstein-shifted above the true gap).", "Measured on GeTe (amorphous): optical gap 0.7 eV (298 K, Tauc gap).", "Measured on GeTe (Fm-3m): volume 27.27 Å³/atom (diffraction).", "Measured on GeTe (Fm-3m): volume 27.16 Å³/atom (diffraction)."], "structure": {"origin_choice": 2, "cell": {"a": 4.188, "b": 5.954, "c": 4.285}, "sites": [["Ge", "2a", 0.25, 0.25, 0.1928], ["Te", "2b", 0.25, 0.75, 0.2515]], "relaxed_in": "r²SCAN+rVV10", "before_relaxation": {"source": "a calculated one from the Alexandria database", "space_group": "Pmmn", "origin_choice": 2, "cell": {"a": 4.241, "b": 6.013, "c": 4.277}, "sites": [["Ge", "2a", 0.25, 0.25, 0.2104], ["Te", "2b", 0.25, 0.75, 0.2551]]}}, "notes_on_the_results": {"notes": ["With a gap as narrow as this crystal's, r²SCAN+rVV10 can put the wrong valley lowest, as it does in Ge.", "Through its 6 Te, Ge shares edges with 12 Ge, and corners with 6 Ge (Ge–Te–Ge 170 to 174°).", "The crystal lies 46 meV per atom above another structure of this formula, one from Alexandria in space group R-3m, whose strongest bonds, judged by their lengths, form layers. That structure has a formation energy of −0.069 eV per atom and 28.5 Å³ per atom, and is listed with 4 atoms in its primitive cell. On its own mesh of k-points, that structure's gap is zero in r²SCAN+rVV10.", "Another structure of this formula, one from the Materials Project in space group R3m, lies 21 meV per atom below the crystal.", "No moments survive from a start with parallel spins.", "The band gap is indirect, from a point near k = (0, 0.41, 0.5) to the zone-boundary point k = (0.5, 0.5, 0). The least direct gap lies at a point near k = (0, 0.41, 0.5). Here k is in the reciprocal axes of the conventional cell.", "Spin–orbit coupling changes the gap by at most a third, and on average narrows the direct gaps by under a third of the least one, so the bands are taken not to be inverted by it.", "In r²SCAN+rVV10, a gap as narrow as this crystal's is often half the real one, or less."]}, "run_times": {"relaxation_and_ground_state": ["The learned potential PET-MAD, first guess at the structure, which DFT may not use (4 atoms): 14 s on 4 vCPUs (AMD EPYC).", "r²SCAN+rVV10 single point, 2 runs (4 atoms): 7 s (90 k-points, spin-polarised) and 7 s (120 k-points) on 4 vCPUs (AMD EPYC).", "r²SCAN+rVV10 relaxation, 2 runs (4 atoms): 11 s (180 k-points, 8 steps) and 15 s (350 k-points, 6 steps) on 4 vCPUs (AMD EPYC).", "r²SCAN+rVV10 single point with band energies, 6 runs (4 atoms, 216 k-points): from 7 s (bands at 40 k-points) to 14 s (bands at 217 k-points) on 4 vCPUs (AMD EPYC), summing to 53 s.", "r²SCAN+rVV10+SOC single point with band energies (4 atoms, 120 k-points, bands at 14 k-points): 13 s on 4 vCPUs (AMD EPYC).", "r²SCAN+rVV10+SOC single point with band energies (4 atoms, 120 k-points, with a search for the band edges over many further k-points): 12 s on 16 vCPUs (AMD EPYC).", "Together these used 11 vCPU-minutes."]}}